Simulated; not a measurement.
{"series": "Core levels after a step on α-cristobalite SiO₂(101) with 4.9 single silanols per nm²: SiMe₂(NMe₂)₂ binds at O–H and loses L as HL", "what_changes": "which ligand L reacts", "about": "These values are gathered from the members' own records, and the series may have further members that aren't given here. A pair of members is compared in the methods that have both. The methods disagree on it if two put it in opposite orders, each by more than any stated margin, and it's otherwise too close to tell if one is within that margin. Signs are counted likewise. A percentage is null where the mean size is within the margin. Agreement between methods doesn't show that they're right.", "quantities": [{"quantity": "Si 2p3/2 binding energy from the clean face's vacuum level, in eV", "methods_and_checks": ["Plane-wave PAW DFT in VASP 6.6.1, as the difference of total energies with and without a core hole, corrected on a surface for the hole's periodic images. Each functional takes the same structure, which r²SCAN+rVV10 in our DFT code relaxed, mostly from a learned potential's proposal. Each element's binding energies are tied to one measured line, so the functionals' agreement on their size shows little, and it's their changes between members that test them. The runs have a frozen core, and on our test molecules r²SCAN's 2p shifts of Al, Si, P and S were on average 6 to 7% larger than all-electron PySCF's, by up to 0.6 eV, and some metals' were off by as large a share or more. A small shift whose initial- and final-state parts nearly cancel can be off by a larger one. A member with unlike atoms of an element gives the sort that its note names. Unless the quantity names an element, that atom can be of another element from one member to the next, as the one that binds comes first. Outside metals each face has its own zero, its vacuum level, so a change of binding energy between faces includes that of their potentials, and spectra wouldn't show it as it stands. Members can differ in their site and coverage, and their own records have the known errors."], "members": [{"member": "Me", "note": "2p3/2 of Si in C5H15N2Si, bonded to 2 N and C, and to O of the surface; its sort is unchecked against measurements", "r²SCAN": 107.01, "HSE06": 107.06, "PBEsol": 106.89}, {"member": "NMe₂", "note": "2p3/2 of Si in C4H12NSi, bonded to N and 2 C, and to O of the surface; its sort is unchecked against measurements", "r²SCAN": 107.03, "HSE06": 107.07, "PBEsol": 106.95}], "agreement": {"margin": 0.1, "all methods": {"on_each_member's_sign": {"agree": 2, "disagree": 0}, "on_each_pair's_order": {"agree": 0, "disagree": 0, "too_close_to_tell": 1}}, "HSE06 against r²SCAN": {"on_each_member's_sign": {"agree": 2, "disagree": 0}, "on_each_pair's_order": {"agree": 0, "disagree": 0, "too_close_to_tell": 1}, "mean_difference": 0.045, "mean_absolute_difference_as_percent_of_the_mean_size": 0.0, "mean_absolute_difference_in_changes_between_members_as_percent_of_their_mean_size": null}, "PBEsol against r²SCAN": {"on_each_member's_sign": {"agree": 2, "disagree": 0}, "on_each_pair's_order": {"agree": 0, "disagree": 0, "too_close_to_tell": 1}, "mean_difference": -0.1, "mean_absolute_difference_as_percent_of_the_mean_size": 0.1, "mean_absolute_difference_in_changes_between_members_as_percent_of_their_mean_size": null}}}, {"quantity": "N 1s binding energy from the clean face's vacuum level, in eV", "methods_and_checks": ["Plane-wave PAW DFT in VASP 6.6.1, as the difference of total energies with and without a core hole, corrected on a surface for the hole's periodic images. Each functional takes the same structure, which r²SCAN+rVV10 in our DFT code relaxed, mostly from a learned potential's proposal. Each element's binding energies are tied to one measured line, so the functionals' agreement on their size shows little, and it's their changes between members that test them. The runs have a frozen core, and on our test molecules r²SCAN's 2p shifts of Al, Si, P and S were on average 6 to 7% larger than all-electron PySCF's, by up to 0.6 eV, and some metals' were off by as large a share or more. A small shift whose initial- and final-state parts nearly cancel can be off by a larger one. A member with unlike atoms of an element gives the sort that its note names. Unless the quantity names an element, that atom can be of another element from one member to the next, as the one that binds comes first. Outside metals each face has its own zero, its vacuum level, so a change of binding energy between faces includes that of their potentials, and spectra wouldn't show it as it stands. Members can differ in their site and coverage, and their own records have the known errors."], "members": [{"member": "Me", "note": "1s of N in C5H15N2Si, bonded to 2 C and Si; the mean of 1 at 403.99 and 1 at 404.44 in r²SCAN; its sort is unchecked against measurements", "r²SCAN": 404.21, "HSE06": 404.25, "PBEsol": 404.35}, {"member": "NMe₂", "note": "1s of N in C4H12NSi, bonded to 2 C and Si; its sort is unchecked against measurements", "r²SCAN": 404.57, "HSE06": 404.61, "PBEsol": 404.71}], "agreement": {"margin": 0.1, "all methods": {"on_each_member's_sign": {"agree": 2, "disagree": 0}, "on_each_pair's_order": {"agree": 1, "disagree": 0}}, "HSE06 against r²SCAN": {"on_each_member's_sign": {"agree": 2, "disagree": 0}, "on_each_pair's_order": {"agree": 1, "disagree": 0}, "mean_difference": 0.04, "mean_absolute_difference_as_percent_of_the_mean_size": 0.0, "mean_absolute_difference_in_changes_between_members_as_percent_of_their_mean_size": 0.0}, "PBEsol against r²SCAN": {"on_each_member's_sign": {"agree": 2, "disagree": 0}, "on_each_pair's_order": {"agree": 1, "disagree": 0}, "mean_difference": 0.14, "mean_absolute_difference_as_percent_of_the_mean_size": 0.0, "mean_absolute_difference_in_changes_between_members_as_percent_of_their_mean_size": 0.0}}}, {"quantity": "C 1s binding energy from the clean face's vacuum level, in eV", "methods_and_checks": ["Plane-wave PAW DFT in VASP 6.6.1, as the difference of total energies with and without a core hole, corrected on a surface for the hole's periodic images. Each functional takes the same structure, which r²SCAN+rVV10 in our DFT code relaxed, mostly from a learned potential's proposal. Each element's binding energies are tied to one measured line, so the functionals' agreement on their size shows little, and it's their changes between members that test them. The runs have a frozen core, and on our test molecules r²SCAN's 2p shifts of Al, Si, P and S were on average 6 to 7% larger than all-electron PySCF's, by up to 0.6 eV, and some metals' were off by as large a share or more. A small shift whose initial- and final-state parts nearly cancel can be off by a larger one. A member with unlike atoms of an element gives the sort that its note names. Unless the quantity names an element, that atom can be of another element from one member to the next, as the one that binds comes first. Outside metals each face has its own zero, its vacuum level, so a change of binding energy between faces includes that of their potentials, and spectra wouldn't show it as it stands. Members can differ in their site and coverage, and their own records have the known errors."], "members": [{"member": "Me", "note": "1s of C in C5H15N2Si, bonded to 3 H and N; its sort is unchecked against measurements", "r²SCAN": 291.1, "HSE06": 291.12, "PBEsol": 291.05}, {"member": "NMe₂", "note": "1s of C in C4H12NSi, bonded to 3 H and N; its sort is unchecked against measurements", "r²SCAN": 291.25, "HSE06": 291.28, "PBEsol": 291.21}], "agreement": {"margin": 0.1, "all methods": {"on_each_member's_sign": {"agree": 2, "disagree": 0}, "on_each_pair's_order": {"agree": 1, "disagree": 0}}, "HSE06 against r²SCAN": {"on_each_member's_sign": {"agree": 2, "disagree": 0}, "on_each_pair's_order": {"agree": 1, "disagree": 0}, "mean_difference": 0.025, "mean_absolute_difference_as_percent_of_the_mean_size": 0.0, "mean_absolute_difference_in_changes_between_members_as_percent_of_their_mean_size": 6.7}, "PBEsol against r²SCAN": {"on_each_member's_sign": {"agree": 2, "disagree": 0}, "on_each_pair's_order": {"agree": 1, "disagree": 0}, "mean_difference": -0.045, "mean_absolute_difference_as_percent_of_the_mean_size": 0.0, "mean_absolute_difference_in_changes_between_members_as_percent_of_their_mean_size": 6.7}}}, {"quantity": "shift from the substrate's own line, of a surface atom that the species has changed, in eV", "methods_and_checks": ["Plane-wave PAW DFT in VASP 6.6.1, as the difference of total energies with and without a core hole, corrected on a surface for the hole's periodic images. Each functional takes the same structure, which r²SCAN+rVV10 in our DFT code relaxed, mostly from a learned potential's proposal. Each element's binding energies are tied to one measured line, so the functionals' agreement on their size shows little, and it's their changes between members that test them. The runs have a frozen core, and on our test molecules r²SCAN's 2p shifts of Al, Si, P and S were on average 6 to 7% larger than all-electron PySCF's, by up to 0.6 eV, and some metals' were off by as large a share or more. A small shift whose initial- and final-state parts nearly cancel can be off by a larger one. A member with unlike atoms of an element gives the sort that its note names. Unless the quantity names an element, that atom can be of another element from one member to the next, as the one that binds comes first. Outside metals each face has its own zero, its vacuum level, so a change of binding energy between faces includes that of their potentials, and spectra wouldn't show it as it stands. Members can differ in their site and coverage, and their own records have the known errors."], "members": [{"member": "Me", "note": "1s of surface O bonded to Si, and to Si of the species; its sort is unchecked against measurements", "r²SCAN": -0.36, "HSE06": -0.38, "PBEsol": -0.32}, {"member": "NMe₂", "note": "1s of surface O bonded to Si, and to Si of the species; its sort is unchecked against measurements", "r²SCAN": -0.29, "HSE06": -0.32, "PBEsol": -0.26}], "agreement": {"margin": 0.1, "all methods": {"on_each_member's_sign": {"agree": 2, "disagree": 0}, "on_each_pair's_order": {"agree": 0, "disagree": 0, "too_close_to_tell": 1}}, "HSE06 against r²SCAN": {"on_each_member's_sign": {"agree": 2, "disagree": 0}, "on_each_pair's_order": {"agree": 0, "disagree": 0, "too_close_to_tell": 1}, "mean_difference": -0.025, "mean_absolute_difference_as_percent_of_the_mean_size": 7.7, "mean_absolute_difference_in_changes_between_members_as_percent_of_their_mean_size": null}, "PBEsol against r²SCAN": {"on_each_member's_sign": {"agree": 2, "disagree": 0}, "on_each_pair's_order": {"agree": 0, "disagree": 0, "too_close_to_tell": 1}, "mean_difference": 0.035, "mean_absolute_difference_as_percent_of_the_mean_size": 10.8, "mean_absolute_difference_in_changes_between_members_as_percent_of_their_mean_size": null}}}]}